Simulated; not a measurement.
{"formula": "C4H8N10O4", "space_group": "P2_1/c", "property": "orbital make-up of the electronic states", "method": {"name": "r²SCAN+rVV10, with Löwdin's projections of the states", "program": "our DFT code", "known_error": "In our tests on 61 crystals, our DFT code and VASP agreed within 0.05 eV on a centre and 1 point on a share nine times in ten, but another choice of orbitals often changes a share by 10 to 60% of itself, and typically moves a centre by 0.1 eV, or by 0.3 for an early metal's d and 0.7 for a metal's p."}, "notes": ["Our DFT code projects the states on free atoms' orbitals, made orthogonal by Löwdin's method, and our own script averages over energy, so counts and shares are approximate.", "A shell's centre is the mean energy of the middle 80% of its filled states, over all its element's atoms, and its marks are the means around their 10% and 90% points. Its count includes its share of the bonds, so a formally empty shell has one too.", "What a shell has below the lowest energy that is counted, as in the 2s bands of N, O and F, is left out, so its count can be short.", "Energies are from the valence-band top, and states are counted down to −12 eV. A shell may have gaps between its marks, so its centre is a mean and needn't be a level. Weight in a distant band can pull a mark far out, and the centre too.", "The shares of the highest filled and the lowest empty state are means over any states that are degenerate with them. Those within 0.3 eV can differ, since a flatter band nearby can outweigh that state.", "The rest of the states lies in shells that aren't named, such as most elements' outer s, or in no orbital, as between the atoms.", "The remaining notes are on the crystal's structure and ground state.", "In a crystal of molecules, the gap in r²SCAN+rVV10 was typically 35 to 45% narrower than by G₀W₀ in our tests."], "values": {"filled_shells": {"C 2p": {"electrons_per_atom": 1.7, "centre_eV": -6.14, "lower_mark_eV": -10.0, "upper_mark_eV": -2.9}, "H 1s": {"electrons_per_atom": 0.4, "centre_eV": -8.15, "lower_mark_eV": -9.9, "upper_mark_eV": -5.8}, "O 2p": {"electrons_per_atom": 4.7, "centre_eV": -3.08, "lower_mark_eV": -7.0, "upper_mark_eV": -0.5}, "N 2p": {"electrons_per_atom": 3.1, "centre_eV": -5.04, "lower_mark_eV": -9.0, "upper_mark_eV": -1.2}}, "shares_within_0.3_eV_of_the_valence_band_top_percent": {"O 2p": 84, "C 2p": 5, "N 2p": 5, "the rest": 6}, "shares_within_0.3_eV_of_the_conduction_band_bottom_percent": {"N 2p": 71, "C 2p": 12, "O 2p": 12, "the rest": 4}, "shares_of_the_highest_filled_state_percent": {"O 2p": 84, "C 2p": 5, "N 2p": 4, "H 1s": 1, "the rest": 6}, "shares_of_the_lowest_empty_state_percent": {"C 2p": 38, "O 2p": 36, "N 2p": 21, "the rest": 5}}, "structure": {"cell": {"a": 3.453, "b": 11.501, "c": 12.351, "beta": 99.81}, "sites": [["C", "4e", 0.0523, 0.0608, 0.4795], ["C", "4e", 0.4046, 0.7282, 0.7653], ["H", "4e", 0.2965, 0.7228, 0.4125], ["H", "4e", 0.2523, 0.5591, 0.8289], ["H", "4e", 0.3659, 0.1756, 0.3623], ["H", "4e", 0.4629, 0.6115, 0.3354], ["O", "4e", 0.0021, 0.1476, 0.5341], ["O", "4e", 0.1876, 0.0604, 0.3895], ["N", "4e", 0.3329, 0.6136, 0.7673], ["N", "4e", 0.3545, 0.6932, 0.3396], ["N", "4e", 0.4083, 0.5647, 0.6736], ["N", "4e", 0.4793, 0.2542, 0.3318], ["N", "4e", 0.4801, 0.1438, 0.8861]], "relaxed_in": "r²SCAN+rVV10", "starting_structure": "a measured one from the Crystallography Open Database"}, "ground_state": {"method": "r²SCAN+rVV10", "program": "our DFT code", "energy_above_hull_meV_per_atom": 210, "magnetic_order": "none"}, "notes_on_the_results": {"notes": ["The remaining notes are on the crystal's structure and ground state.", "Its volume ends 8% smaller than in the measured structure from which it began. The calculation leaves out thermal and zero-point expansion."]}, "run_times": {"this_property": ["Our DFT code, r²SCAN+rVV10 single point with density of states (52 atoms, 63 k-points, 400-point k-mesh for the density of states): 83 s on 16 vCPUs (AMD EPYC)."]}}